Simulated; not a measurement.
{"series": "desorption of a radical, as the crystal changes (reaction: H* → H(g); face: (001)-2×1; cover of the other sites: H; other atom's group: H)", "what_changes": "the crystal", "about": "These values are gathered from the members' own records, and the series may have further members that aren't given here. A pair of members is compared in the methods that have both. The methods disagree on it if two put it in opposite orders, each by more than any stated margin, and it's otherwise too close to tell if one is within that margin. Signs are counted likewise. A percentage is null where the mean size is within the margin. Agreement between methods doesn't show that they're right.", "quantities": [{"quantity": "the desorption energy, in eV", "methods_and_checks": ["Plane-wave PAW DFT on slabs in the DFT code, with no zero-point terms. A learned potential proposed the structures, r²SCAN+rVV10 converged them, and any other method is a single point on those. Too few measurements were found to check this sort of step. Against the measured barrier to methyl's desorption from GaAs(001), whose face and coverage needn't be ours, r²SCAN+rVV10 was 0.37 eV too low (19% of its size). On the same structures the error was 0.26 eV (13%) in HSE06-D3(BJ), 0.36 eV (18%) in rev-vdW-DF2, 0.74 eV (38%) in RPBE. RPBE has no dispersion term, so can put a state that dispersion binds, as it does a large adsorbed molecule, far too high. The methods' agreement is therefore also counted without it."], "members": [{"member": "3C-SiC, at a surface Si atom", "r²SCAN+rVV10": 3.73, "HSE06-D3(BJ)": 3.78, "rev-vdW-DF2": 3.8, "RPBE": 3.54, "ωB97M-V": 3.97}, {"member": "diamond, at a surface C atom", "r²SCAN+rVV10": 4.58, "HSE06-D3(BJ)": 4.64, "rev-vdW-DF2": 4.74, "RPBE": 4.44, "ωB97M-V": 4.84}], "agreement": {"margin": 0.03, "all methods but RPBE": {"on_each_member's_sign": {"agree": 2, "disagree": 0}, "on_each_pair's_order": {"agree": 1, "disagree": 0}}, "all methods": {"on_each_member's_sign": {"agree": 2, "disagree": 0}, "on_each_pair's_order": {"agree": 1, "disagree": 0}}, "HSE06-D3(BJ) against r²SCAN+rVV10": {"on_each_member's_sign": {"agree": 2, "disagree": 0}, "on_each_pair's_order": {"agree": 1, "disagree": 0}, "mean_difference": 0.055, "mean_absolute_difference_as_percent_of_the_mean_size": 1.3, "mean_absolute_difference_in_changes_between_members_as_percent_of_their_mean_size": 1.2}, "rev-vdW-DF2 against r²SCAN+rVV10": {"on_each_member's_sign": {"agree": 2, "disagree": 0}, "on_each_pair's_order": {"agree": 1, "disagree": 0}, "mean_difference": 0.115, "mean_absolute_difference_as_percent_of_the_mean_size": 2.8, "mean_absolute_difference_in_changes_between_members_as_percent_of_their_mean_size": 10.6}, "ωB97M-V against r²SCAN+rVV10": {"on_each_member's_sign": {"agree": 2, "disagree": 0}, "on_each_pair's_order": {"agree": 1, "disagree": 0}, "mean_difference": 0.25, "mean_absolute_difference_as_percent_of_the_mean_size": 6.0, "mean_absolute_difference_in_changes_between_members_as_percent_of_their_mean_size": 2.4}, "RPBE against r²SCAN+rVV10": {"on_each_member's_sign": {"agree": 2, "disagree": 0}, "on_each_pair's_order": {"agree": 1, "disagree": 0}, "mean_difference": -0.165, "mean_absolute_difference_as_percent_of_the_mean_size": 4.0, "mean_absolute_difference_in_changes_between_members_as_percent_of_their_mean_size": 5.9}}}]}